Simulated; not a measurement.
{"formula": "MoO2(OH)2·H2O", "space_group": "Pc", "property": "orbital make-up of the electronic states", "method": {"name": "r²SCAN+rVV10, with Löwdin's projections of the states", "program": "our DFT code", "known_error": "In our tests on 61 crystals, our DFT code and VASP agreed within 0.05 eV on a centre and 1 point on a share nine times in ten, but another choice of orbitals often changes a share by 10 to 60% of itself, and typically moves a centre by 0.1 eV, or by 0.3 for an early metal's d and 0.7 for a metal's p."}, "notes": ["Our DFT code projects the states on free atoms' orbitals, made orthogonal by Löwdin's method, and our own script averages over energy, so counts and shares are approximate.", "A shell's centre is the mean energy of the middle 80% of its filled states, over all its element's atoms, and its marks are the means around their 10% and 90% points. Its count includes its share of the bonds, so a formally empty shell has one too.", "What a shell has below the lowest energy that is counted, as in the 2s bands of N, O and F, is left out, so its count can be short.", "Energies are from the valence-band top, and states are counted down to −12 eV. A shell may have gaps between its marks, so its centre is a mean and needn't be a level. Weight in a distant band can pull a mark far out, and the centre too.", "The shares of the highest filled and the lowest empty state are means over any states that are degenerate with them. Those within 0.3 eV can differ, since a flatter band nearby can outweigh that state.", "The rest of the states lies in shells that aren't named, such as most elements' outer s, or in no orbital, as between the atoms. Most metals' empty p shells aren't projected on, so their neighbours' counts and shares take in part of that weight.", "The remaining notes are on the crystal's structure and ground state.", "The gap in r²SCAN+rVV10 is typically 20 to 30% too narrow, by our tests."], "caution": "The crystal's structure or ground state is in some doubt; see the notes after the results.", "structure": {"cell": {"a": 6.501, "b": 3.972, "c": 7.843, "beta": 103.36}, "sites": [["Mo", "2a", 0, 0.0473, 0], ["O", "2a", 0.0082, 0.479, 0.026], ["O", "2a", 0.2876, 0.037, 0.5986], ["O", "2a", 0.548, 0.4636, 0.1917], ["O", "2a", 0.7117, 0.079, 0.4832], ["O", "2a", 0.9881, 0.005, 0.7777], ["H", "2a", 0.3838, 0.1658, 0.1232], ["H", "2a", 0.4473, 0.3593, 0.7043], ["H", "2a", 0.6128, 0.3681, 0.307], ["H", "2a", 0.6777, 0.2232, 0.5746]], "relaxed_in": "r²SCAN+rVV10", "starting_structure": "a calculated one from the Alexandria database"}, "values": {"filled_shells": {"Mo 4d": {"electrons_per_atom": 3.4, "centre_eV": -4.01, "lower_mark_eV": -6.0, "upper_mark_eV": -2.2}, "O 2p": {"electrons_per_atom": 4.8, "centre_eV": -2.54, "lower_mark_eV": -6.1, "upper_mark_eV": -0.5}, "H 1s": {"electrons_per_atom": 0.3, "centre_eV": -5.96, "lower_mark_eV": -7.0, "upper_mark_eV": -3.0}}, "shares_within_0.3_eV_of_the_valence_band_top_percent": {"O 2p": 98, "Mo 4d": 1, "the rest": 1}, "shares_within_0.3_eV_of_the_conduction_band_bottom_percent": {"Mo 4d": 65, "O 2p": 31, "the rest": 4}, "shares_of_the_highest_filled_state_percent": {"O 2p": 98, "the rest": 1}, "shares_of_the_lowest_empty_state_percent": {"Mo 4d": 66, "O 2p": 31, "the rest": 3}}, "ground_state": {"method": "r²SCAN+rVV10", "program": "our DFT code", "energy_above_hull_meV_per_atom": 50, "magnetic_order": "none"}, "notes_on_the_results": {"notes": ["The remaining notes are on the crystal's structure and ground state.", "The crystal lies 50 meV per atom above another structure of this formula, one from the Materials Project in space group P2_1/c."]}, "run_times": {"this_property": ["Our DFT code, r²SCAN+rVV10 single point with density of states (20 atoms, 112 k-points, 1,008-point k-mesh for the density of states): 80 s on 16 vCPUs (Intel Xeon)."]}}